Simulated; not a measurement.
{"fragment": "CoCl2", "formula": "CoCl2", "face": "CoAl(110)", "about": "Part of a network of reactions for the thermal atomic layer deposition of CoAl on itself. The slab was cut from the crystal at rev-vdW-DF2's lattice (a = 2.839 Å), and is 6.2 Å thick, with its lowest 50% of atoms held and Al and Co outermost. It's the face that NiAl and RhAl have lowest in rev-vdW-DF2, and its surface energy is 5% above that of CoAl's own lowest, (210), at the middle of the film's range of chemical potentials. In rev-vdW-DF2's tests of this slab with Cl, CO and an adatom, a finer k-mesh than the energies' moved an energy of adsorption by up to 0.02 eV (0.8%), a wider cell (where the site was the same) by 0.006 eV (0.3%), and more held layers by 0.04 eV (1.9%), where the percentages are of those energies' mean size. The clean slab has no moment in rev-vdW-DF2, but r²SCAN+rVV10 has a magnetic state that is 41 meV an atom lower, which isn't used.", "method": "Plane-wave PAW DFT. rev-vdW-DF2 made the structures and vibrations, from starts that learned potentials proposed, and r²SCAN+rVV10, optB88-vdW and RPBE are single points on those structures. optB88-vdW is close kin to rev-vdW-DF2, so their agreement shows little, and RPBE has no dispersion, so it binds large fragments too weakly. A star marks what is adsorbed. Each fragment is alone in its cell on a clean face, where a film that grows is crowded and rough. Energies are electronic, with no zero-point energy unless they say so. The slab is Al32Co32, with its lowest 32 atoms held, in a cell of 0.91 nm² by 22.5 Å, with a dipole correction. Its k-mesh is 2×2 shifted for structures and 3×3 shifted for energies, which are extrapolated from a Gaussian smearing of 0.2 eV. Each energy had a search for lower electronic states. rev-vdW-DF2's also tested for a magnet, and the other methods have spin only where it found one. Free molecules and solids were relaxed in rev-vdW-DF2 too, in cells and meshes of their own, and each method has one cutoff for them and the slab. Atoms count as bonded within 1.22 times the sum of their covalent radii plus 0.1 Å, and hollows of different stacking aren't told apart. Wavenumbers are with the slab held still, so by the reduced mass the stretch of a bond to one of its atoms is too low, by up to about half where that atom is much the lighter.", "search": "The learned potential PET-MAD relaxed 112 starts, which were made by bringing the free molecule down onto the face, and as that could put its centre on the slab, 48 more that were docked. It then tried 64 changes to the lowest. Another learned potential relaxed 144 more starts. DFT relaxed 3 of the proposed structures.", "known_errors": ["Against 9 binding energies of H, O and small molecules on Ru, Rh and Ir, derived from measurements, the mean absolute error was 0.33 eV (29% of the mean size) in rev-vdW-DF2, 0.49 (43%) in r²SCAN+rVV10, 0.33 (29%) in optB88-vdW and 0.29 (25%) in RPBE. In rev-vdW-DF2, all of them were too strong. RPBE's error is mostly that of NH₃ and two alkanes, which it binds too weakly or not at all. In rev-vdW-DF2, 7 differences between them of over 0.2 eV (0.61 on average) were 25% off, and 100% had the right sign. So rev-vdW-DF2 missed our pass mark (0.2 eV and 25%, with differences under 50% off and 85% right in sign). Trends between faces are barely tested. No measured case had a halogen, a precursor or a large ligand, or was on Mo or a compound.", "In all 26 whole reactions that were checked against tabulated enthalpies (of metal halides, carbonyls and RuO₄), all four methods put the way from the gaseous precursor to the film too far uphill, by a mean 1.6 to 1.9 eV a molecule (47% to 57% of the mean size). Their spread doesn't show this error, and how it's shared among the steps is unknown.", "A random 75 early fragments were searched again, about three times as hard and from another seed. In rev-vdW-DF2 that found a state over 0.1 eV lower (3% of a mean formation energy) in 6 of them, by at most 0.8 eV. The larger ones among them had had about 50 to 65 starts on PET-MAD, where later ones have 112."], "first_starts_that_became_something_else_on_PET-MAD": {"CoCl* + Cl*": 13}, "adsorption_energy_eV": {"reaction": "CoCl2(g) → CoCl2*", "unpaired_electrons_in_the_gas": 3, "rev-vdW-DF2": -3.05, "r²SCAN+rVV10": -2.42, "optB88-vdW": -2.95, "RPBE": -1.76, "range": "1.29 eV, 51% of their mean size (0.63 eV without RPBE)", "signs": "agree"}, "formation_energy_eV": {"reaction": "Co(solid) + 2 HCl(g) → CoCl2* + H2(g)", "rev-vdW-DF2": -1.55, "r²SCAN+rVV10": -1.51, "optB88-vdW": -1.67, "RPBE": -0.83, "range": "0.84 eV, 60% of their mean size (0.16 eV without RPBE)", "signs": "agree"}, "desorption": {"about": "Whole, by detailed balance with an ideal gas, assuming that every collision sticks with no barrier, on 15 sites a nm². It may react sooner. The adsorbate's atoms vibrate harmonically on a rigid slab, with imaginary modes and those under 50 cm⁻¹ raised to that, which understates the entropy of what is loosely bound.", "°C": [200, 300, 400], "rev-vdW-DF2_zero_point_change_on_adsorbing_eV": 0.03, "free_energy_of_adsorption_at_10_Pa_eV": {"rev-vdW-DF2": [-1.72, -1.45, -1.18], "r²SCAN+rVV10": [-1.09, -0.82, -0.55], "optB88-vdW": [-1.61, -1.35, -1.08], "RPBE": [-0.43, -0.16, 0.1]}, "log10_rate_constant_per_s": {"rev-vdW-DF2": [-14.4, -8.9, -5.1], "r²SCAN+rVV10": [-7.7, -3.4, -0.4], "optB88-vdW": [-13.3, -8.0, -4.3], "RPBE": [-0.7, 2.4, 4.5], "range": [13.7, 11.3, 9.6], "range_without_RPBE": [6.7, 5.5, 4.7]}}, "in_rev-vdW-DF2": {"bonded": "Co to 2 Al and 2 Co; Cl to 1 Co (×2)", "bonds_to_the_slab_Å": {"Co1–Al(s)": [2.31, 2.31], "Co1–Co(s)": [2.58, 2.59], "Cl2–Co(s)": [2.3], "Cl3–Co(s)": [2.3]}, "own_bonds_Å": {"Co1–Cl2": 2.15, "Co1–Cl3": 2.15}, "bader_charge_e": -1.26, "bader_charges_e": {"Co1": -0.26, "Cl2": -0.5, "Cl3": -0.5}, "work_function_eV": {"clean": 5.0, "with_it": 5.2}, "d_band_centre_of_the_bonded_atoms_when_clean_eV": -0.72, "moment_of_the_cell_μB": 1.45, "largest_move_of_a_slab_atom_Å": 0.17, "wavenumbers_cm-1": "61 64 70 160 165 183 187 282 369", "poses_and_their_eV_above_it_on_the_structures_mesh": [["Co to 2 Al and 2 Co; Cl to 1 Co (×2)", 0.0], ["Co to 1 Al and 2 Co; Cl to 1 Co; Cl to 1 Al", 0.09], ["Co to 2 Al and 2 Co; Cl to 1 Al and 2 Co (×2)", 0.22]], "structure_Å": "Co1 0.00 0.00 1.61; Cl2 -1.67 1.18 2.25; Cl3 1.67 -1.18 2.25; Al(s) 0.88 1.25 -0.13; Al(s) -0.88 -1.25 -0.13; Co(s) -1.62 1.14 -0.05; Co(s) 1.62 -1.14 -0.05"}, "notes_on_the_results": {"doubts": ["It has a moment, but r²SCAN+rVV10 would make the whole slab a magnet. So that method ran without spin, and its energy includes rev-vdW-DF2's change with spin, of -0.02 eV."]}, "run_times": ["a search for a fragment's poses with the learned potential PET-MAD (67 atoms): 398 s on 16 vCPUs (Intel Xeon).", "relaxations with a learned potential, and not DFT (67 atoms): 17 s on one shared H100.", "rev-vdW-DF2 relaxation of a slab, 4 runs (64 to 67 atoms): 17 to 568 s each on 16 vCPUs (AMD EPYC, Intel Xeon).", "rev-vdW-DF2 single point on a slab, with a search for lower electronic states, 5 runs (64 to 67 atoms): 11 to 530 s each on 16 vCPUs (AMD EPYC).", "r²SCAN+rVV10 single point on a slab, with a search for lower electronic states, 2 runs (64 to 67 atoms): 62 to 120 s each on 16 vCPUs (AMD EPYC).", "optB88-vdW single point on a slab, with a search for lower electronic states, 2 runs (64 to 67 atoms): 23 to 469 s each on 16 vCPUs (AMD EPYC).", "RPBE single point on a slab, with a search for lower electronic states, 2 runs (64 to 67 atoms): 15 to 1,044 s each on 16 vCPUs (AMD EPYC, Intel Xeon).", "rev-vdW-DF2 force constants of an adsorbate by finite differences in the DFT code (67 atoms): 406 s on 16 vCPUs (AMD EPYC)."]}